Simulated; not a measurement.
{"formula": "BaHgSe2", "space_group": "Pmc2_1", "property": "point defect", "of": {"defect": "La on Ba's site", "site": ["Ba", "2a", 0, 0.1012, 0]}, "method": {"name": "HSE06 supercell at one k-point, with the atoms held where r²SCAN+rVV10 left them after a search in PBEsol, and corrected for its size", "program": "VASP 6.6.1, with our DFT code for the band gap and the permittivities, and pydefect 0.10.1 for the correction"}, "notes": ["Charges from +1 to −1 were calculated, in a supercell of 64 atoms whose images lie 11.6 Å apart. There, at one mean-value k-point, away from Γ, VASP relaxed twelve defect structures with PBEsol, and then, with r²SCAN+rVV10, the best at each charge that the defect held. A relaxation stops, often at its first step in the second functional, once it is predicted to gain under 4 meV more in the first or 8 meV in the second, and that gain is counted. One that runs out of steps may have up to 50 meV left. The size correction (after Kumagai and Oba) uses a static permittivity of 13.6 to 16.4 by axis. Of two sites it is on the one that is lowest at a charge of +1, by 0.35 eV in PBEsol. Its other charges were started only there, and on another site its levels may differ.", "Only the nearest neighbours are listed, so longer bonds may be left out.", "A shallow level's depth isn't the hybrid's own, since the model takes its mass and permittivity from the study in r²SCAN.", "The remaining notes are on the crystal's structure and ground state.", "Without spin–orbit coupling, a narrow gap in r²SCAN+rVV10 of a compound of Sb, Te, Hg or Tl can be too wide as well as too narrow."], "caution": "Some of these results are doubtful; see the notes after them.", "structure": {"cell": {"a": 4.374, "b": 14.906, "c": 7.608}, "sites": [["Ba", "2a", 0, 0.1012, 0], ["Ba", "2a", 0, 0.3916, 0.3201], ["Hg", "2b", 0.5, 0.1433, 0.5066], ["Hg", "2b", 0.5, 0.3515, 0.8395], ["Se", "2a", 0, 0.2263, 0.621], ["Se", "2b", 0.5, 0.0164, 0.2755], ["Se", "2b", 0.5, 0.2603, 0.1116], ["Se", "2b", 0.5, 0.4701, 0.6113]], "relaxed_in": "r²SCAN+rVV10", "starting_structure": "a measured one from the Crystallography Open Database"}, "values": {"host_band_gap_eV": 1.56, "stable_charges": [1, 0], "further_charges_may_be_stable": true, "transition_levels": [{"charges": "+1/0", "above_valence_band_eV": 1.54, "below_conduction_band_eV": 0.02, "kind": "shallow donor"}]}, "ground_state": {"method": "r²SCAN+rVV10", "program": "our DFT code", "energy_above_hull_meV_per_atom": 0, "magnetic_order": "none"}, "notes_on_the_results": {"notes": ["VASP then ran HSE06 on four of the defect's structures and on the perfect cell, with the atoms held. Those are the states that were stable in r²SCAN or might become so, with any other spin that lay lowest in PBEsol but that neither of the two could hold, and the hybrid hasn't tested any other charge. The valence-band top is the perfect cell's highest level, moved by r²SCAN's step from its k-point to the true top, and the gap of 1.6 eV is HSE06's by our DFT code. These values leave out spin–orbit coupling, which narrows the ground state's gap by 0.08 eV.", "As the Fermi level rises through the gap, the defect's charge goes from +1 to 0. (+1/0) is shallow: no deeper state of its electron was found, and a hydrogen-like model with a calculated band mass of 0.35 free-electron masses binds it by roughly 0.023 eV. No negative state was found to be stable in the gap (though the crossing (+1/−1) lies only 0.21 eV inside the conduction band).", "Counting from the valence-band top, the study from r²SCAN+rVV10's energies, in the same gap, has (+1/0) shallow, about 0.023 eV from the conduction-band bottom by a hydrogen-like model.", "At a charge of +1, it has 7 Se at 3.09 to 3.28 Å, where Ba had 7 Se at 3.28 to 3.43 Å.", "Where La has a partly filled d or f shell, its levels are less sure, since its structures and spins come from semilocal functionals, and a hybrid too can misplace such a shell. At a charge of −1 the extra electrons spread widely from each of the search's usual starting structures that settled in PBEsol, whose conduction band lies too low. So four distorted starting structures were relaxed again at a k-point where that band lies 0.27 eV higher. The lowest structure that kept those electrons localised gave no such state back at the usual k-point, with its atoms held. A DX centre isn't ruled out.", "These further numbers aren't settled. Another state at a charge of 0 isn't counted, since some of the charge is in a band. If it is counted, then by HSE06's own states, at +1, 0 and −1, (+1/0) lies 0.29 eV inside the conduction band. The energy of so spread an electron depends on the cell. At its one k-point, the perfect crystal's lowest empty level lies 0.49 eV above the conduction-band bottom, and the electron gains up to 0.07 eV by exchange with itself."], "on_the_method": {"known_error": "Twenty donors' levels were 0.13 eV from measured ones on average, but the eight deeper than 0.1 eV were 0.3 off and the worst 1.2."}}, "run_times": {"this_property": ["Our DFT code, r²SCAN single point, 2 runs (16 atoms): 19 s (24 k-points) and 53 s (80 k-points) on 4 vCPUs (AMD EPYC).", "Our DFT code, r²SCAN single point with band energies (16 atoms, 24 k-points, bands at 44 k-points): 22 s on 16 vCPUs (Intel Xeon).", "Our DFT code, r²SCAN single point with band energies, 2 runs (16 atoms, 24 k-points): 22 s (bands at 7 k-points) and 26 s (bands at 8 k-points) on 4 vCPUs (AMD EPYC).", "Our DFT code, HSE06 single point with band energies (16 atoms, 30 k-points, bands at 2 k-points): 3.6 min on 32 vCPUs (Intel Xeon).", "Our DFT code, r²SCAN single point with band energies (16 atoms, 40 k-points, bands at 4 k-points): 28 s on 4 vCPUs (AMD EPYC).", "Our DFT code, r²SCAN DFPT Γ-point phonons, permittivity and Born charges with their ground state (16 atoms, 60 k-points, 180-point k-mesh for the density and further k-points of its own for the field's response): 4.5 min on 16 vCPUs (AMD EPYC).", "pydefect, finite-size charge corrections, 14 runs: 2 to 3 s each on 4 vCPUs, summing to 32 s.", "Its runs, timed or not, include those on the perfect crystal, and the semilocal search for the defect's structures."]}}